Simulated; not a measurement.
{"formula": "Y4RuPd", "space_group": "C2/c", "property": "orbital make-up of the electronic states", "method": {"name": "r²SCAN, with Löwdin's projections of the states", "program": "our DFT code", "known_error": "In our tests on 61 crystals, our DFT code and VASP agreed within 0.05 eV on a centre and 1 point on a share nine times in ten, but another choice of orbitals often changes a share by 10 to 60% of itself, and typically moves a centre by 0.1 eV, or by 0.3 for an early metal's d and 0.7 for a metal's p."}, "notes": ["Our DFT code projects the states on free atoms' orbitals, made orthogonal by Löwdin's method, and our own script averages over energy, so counts and shares are approximate.", "A shell's centre is the mean energy of the middle 80% of its filled states, over all its element's atoms, and its marks are the means around their 10% and 90% points. Its count includes its share of the bonds, so a formally empty shell has one too.", "Energies are from the Fermi level, and states are counted down to −12 eV, or −17 for Y 4d. A shell may have gaps between its marks, so its centre is a mean and needn't be a level. Weight in a distant band can pull a mark far out, and the centre too.", "Densities of states are of both spins, and are converged to about 5%, except beside narrow peaks and in dips. Those at the Fermi level are averaged over about 0.1 eV, so beside a steep edge they take in its tail.", "The rest of the states lies in shells that aren't named, such as most elements' outer s, or in no orbital, as between the atoms. Most metals' empty p shells aren't projected on, so their neighbours' counts and shares take in part of that weight.", "The d shell of Y is wide enough to take in part of the neighbours' states, so its weight in the filled states and at the Fermi level can be too high."], "caution": "The crystal's structure or ground state is in some doubt; see the notes after the results.", "structure": {"cell": {"a": 8.307, "b": 12.066, "c": 6.33, "beta": 103.98}, "sites": [["Y", "8f", 0.0977, 0.1741, 0.0315], ["Y", "8f", 0.1945, 0.4247, 0.4376], ["Ru", "4e", 0, 0.0016, 0.25], ["Pd", "4e", 0, 0.6275, 0.25]], "relaxed_in": "r²SCAN", "starting_structure": "a calculated one from the Alexandria database"}, "values": {"filled_shells": {"Y 4d": {"electrons_per_atom": 2.0, "centre_eV": -1.75, "lower_mark_eV": -3.5, "upper_mark_eV": -0.2}, "Ru 4d": {"electrons_per_atom": 7.5, "centre_eV": -2.2, "lower_mark_eV": -3.1, "upper_mark_eV": -1.2}, "Pd 4d": {"electrons_per_atom": 9.3, "centre_eV": -3.43, "lower_mark_eV": -3.7, "upper_mark_eV": -2.8}}, "states_at_the_fermi_level_per_eV_per_atom": 0.76, "mean_states_per_eV_per_atom_in_ranges_from_the_fermi_level": {"−1.5 to 0 eV": 0.68, "−0.3 to 0 eV": 0.75, "0 to 0.3 eV": 0.92, "0 to 1.5 eV": 0.98}, "shares_at_the_fermi_level_percent": {"Y 4d": 74, "Ru 4d": 6, "Pd 4d": 3, "the rest": 17}, "states_at_the_fermi_level_per_eV_per_atom_of_its_element": {"Y 4d": 0.85, "Ru 4d": 0.27, "Pd 4d": 0.13}}, "ground_state": {"method": "r²SCAN", "program": "our DFT code", "energy_above_hull_meV_per_atom": 31, "magnetic_order": "ferromagnetic", "kind_of_order_is_decided_in_this_method": false}, "notes_on_the_results": {"notes": ["Within 1.5 eV of the Fermi level the density of states, per eV and atom and averaged over about 0.1 eV, is highest (1.14) at +1.20 eV. Within 1.5 eV of the Fermi level it is lowest (0.53) at −0.70 eV.", "The remaining notes are on the crystal's structure and ground state.", "The magnetic order is undecided, since the lowest states are too close to rank with confidence. DFT often gives a metal weak moments that the real one lacks, so this one's may not be real."]}, "run_times": {"this_property": ["Our DFT code, r²SCAN single point with density of states (12 atoms, 6×6×6 k-mesh, 1,100-point k-mesh for the density of states, spin-polarised): 1.8 min on 16 vCPUs (AMD EPYC)."]}}